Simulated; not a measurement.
{"formula": "ZnInPS", "space_group": "R3m", "property": "dielectric response", "method": {"name": "r²SCAN perturbation theory, at 0 K", "program": "dft", "known_error": "In our tests against measurements, in r²SCAN, electronic permittivities of main-group and closed-shell compounds were typically 4% too high (65 crystals), and static ones under 20 were 4% off (85, mostly measured at room temperature)."}, "notes": ["In our tests on crystals that have gaps under 1.5 eV and no Pb or Bi, the electronic permittivity was up to 40% off.", "The indices and the reflectance, at normal incidence, hold well below the gap and above the vibrations, and the polarisability is by Clausius and Mossotti's relation. A single permittivity is a mean over directions, and the single index and the reflectance follow from the mean electronic permittivity. The principal indices are listed lowest first, and the birefringence is their spread.", "Tensors have x along a and y in the plane of a and b, and a Born tensor is that of the atom at its site's listed position, with a row for each direction of the field.", "The listed frequencies are harmonic, at Γ and transverse, with each degenerate set given once. Stability away from Γ wasn't calculated.", "The static permittivity is for a cell that keeps its shape, so it leaves out any part from a piezoelectric strain.", "The remaining notes are on the crystal's structure and ground state.", "The gap in r²SCAN is typically 20 to 30% too narrow, by our tests."], "caution": "Some of these results are doubtful; see the notes after them.", "structure": {"cell": {"a": 4.033, "c": 19.538}, "sites": [["Zn", "3a", 0, 0, 0], ["In", "3a", 0, 0, 0.4977], ["P", "3a", 0, 0, 0.1196], ["S", "3a", 0, 0, 0.6279]], "relaxed_in": "r²SCAN", "starting_structure": "a calculated one from the Alexandria database"}, "values": {"static_permittivity": 11.1, "electronic_permittivity": 7.3, "ionic_permittivity": 3.8, "refractive_index": 2.7, "principal_refractive_indices": [2.665, 2.721, 2.721], "birefringence": 0.056, "reflectance_below_the_gap": 0.211, "electronic_polarisability_Å3_per_formula_unit": 14.8, "static_permittivity_tensor": [[11.5, 0, 0], [0, 11.5, 0], [0, 0, 10.3]], "electronic_permittivity_tensor": [[7.4, 0, 0], [0, 7.4, 0], [0, 0, 7.1]], "born_charges_e": [{"site": "Zn", "mean": 2.05}, {"site": "In", "mean": 2.56, "tensor": [[2.57, 0, 0], [0, 2.57, 0], [0, 0, 2.55]]}, {"site": "P", "mean": -2.21, "tensor": [[-2.36, 0, 0], [0, -2.36, 0], [0, 0, -1.92]]}, {"site": "S", "mean": -2.4, "tensor": [[-2.26, 0, 0], [0, -2.26, 0], [0, 0, -2.68]]}], "infrared_active_frequencies_cm-1": [61, 181, 206, 275, 339, 345], "permittivity_that_each_adds": [0.0, 0.0, 2.07, 1.0, 0.67, 0.06], "other_optical_frequencies_cm-1": [], "highest_polar_longitudinal_frequency_cm-1": 366}, "ground_state": {"method": "r²SCAN", "program": "dft", "energy_above_hull_meV_per_atom": 67, "magnetic_order": "none"}, "notes_on_the_results": {"notes": ["The k-mesh may be coarse for the vibrations. It wasn't refined further, since a small error in their forces would change the static permittivity by under 4%.", "The least direct gap is only 1.24 eV in r²SCAN, whose gaps are usually too narrow, so the electronic permittivity and the figures that grow with it may be too large. In our tests r²SCAN's ε∞ was 7% above measurement in GaAs, but 29% in Cu₂O, whose band edge has d states.", "Of the 3.80 that the ions add to the mean permittivity, 2.07 comes from the vibration at 206 cm⁻¹ (kinetic energy 73% S and 26% Zn), 1.00 from that at 275 cm⁻¹ (72% S and 13% In) and 0.67 from that at 339 cm⁻¹ (81% P and 19% In). The polar vibrations' mean frequency, weighted by what each adds and taken over inverse squares, is 236 cm⁻¹.", "The lowest optical vibration's kinetic energy is 47% Zn, 33% In and 13% S, and the highest one's 77% P and 15% S."]}, "run_times": {"this_property": ["r²SCAN DFPT Γ-point phonons, permittivity and Born charges with their ground state (4 atoms, 256 k-points, 864-point k-mesh for the density and further k-points of its own for the field's response): 21 s on 16 vCPUs (AMD EPYC)."]}}